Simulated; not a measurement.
{"material": "NiSn with Ga on 4 of 10 Sn sites", "family": "alloyed compounds of solder joints and wire bonds", "design": {"compound": "NiSn", "pad_additive": "none", "pad_percent": 30, "solder_additive": "Ga", "solder_percent": 40}, "formula": "Ni5Sn3Ga2", "started_from": "a structure of the plain compound from a list of calculated crystals, which a learned potential may have relaxed", "space_group_of_that_start": "P6_3/mmc", "method": "r²SCAN, at 0 K, with the cell and atoms relaxed and without spin–orbit coupling", "check_against_measurements": {"summary": "For plain compounds the change of volume passed its check against diffraction, where differences between two missed by 1.6 percentage points (root mean square, 106 crystals), or 2.1 for those of Fe and Co (19). So did an additive's effect on it in alloys without Fe or Co, missing by 0.8 in 10 series. The heat was compared with calorimetry on 52 crystals, and on 11 additions, whose effects it missed by 3.7 kJ for each mole of atoms, against a bar of 2.5, and the energy above rivals is unchecked.", "properties": {"change of volume": {"bar": "missed, with an error in an additive's effect of 1.01 percentage points in alloys with Fe or Co, the only ones that missed, against a bar of 1 and 1.7 for predicting no change", "least_change_taken_as_resolved": "2.2 percentage points"}, "heat of reaction": {"bar": "missed, with an error in a change of 11 kJ for each mole of atoms, against a bar of 8 and 27 for predicting no change", "least_change_taken_as_resolved": "11.1 kJ/mol of atoms"}}}, "warnings": "The compound is in the lowest of the ordered structures that were tried, which isn't always the one that is known, and it may form only when hot or under pressure. Most measured compounds of Cu, Ni, Fe and Co give out more heat than is calculated, so a positive heat needn't mean that one doesn't form. The rivals are the elements and a list of binary compounds, calculated in the same way, with no solid solutions or ternary compounds. Phonons aren't tested.", "volume_change_on_forming_from_the_solid_elements_percent": -9.79, "heat_of_formation_kJ_per_mole_of_atoms": -22.78, "energy_above_its_rivals_kJ_per_mole_of_atoms": 8.46, "rivals_lowest_mixture_by_shares_of_the_atoms": {"Ni13Ga9": 0.21, "Ni2Ga3": 0.19, "NiSn": 0.6}, "largest_move_of_an_atom_on_relaxing_angstrom": 0.24, "largest_strain_of_the_cells_shape_percent": 4.4, "passes_the_test_of_stability": false, "test_of_stability": "On relaxing, no atom moves by over 0.6 Å and the cell's shape strains by at most 12%. The crystal also lies at most 5 kJ for each mole of atoms above its rivals, or, if the compound without additives already lies above its own rivals, at most 5 kJ more than that.", "volume_cubic_angstrom_per_atom": 15.665, "density_g_per_cm3": 8.364, "structure_before_relaxing": {"cell_angstrom": [[7.5572, -3.3331, 0.0], [7.5572, 3.3331, 0.0], [-0.2067, 0.0, 6.209]], "symbols": ["Ni", "Ni", "Ga", "Sn", "Ni", "Ni", "Sn", "Ga", "Ni", "Ni", "Ga", "Sn", "Ni", "Ni", "Sn", "Sn", "Ni", "Ni", "Sn", "Ga"], "fractional_positions": [[0.9, 0.4, 0.8], [0.0, 0.5, 0.5], [0.68333, 0.51667, 0.45], [0.11667, 0.28333, 0.15], [0.3, 0.8, 0.6], [0.4, 0.9, 0.3], [0.08333, 0.91667, 0.25], [0.51667, 0.68333, 0.95], [0.7, 0.2, 0.4], [0.8, 0.3, 0.1], [0.48333, 0.31667, 0.05], [0.91667, 0.08333, 0.75], [0.5, -0.0, 0.0], [0.6, 0.1, 0.7], [0.28333, 0.11667, 0.65], [0.71667, 0.88333, 0.35], [0.1, 0.6, 0.2], [0.2, 0.7, 0.9], [0.88333, 0.71667, 0.85], [0.31667, 0.48333, 0.55]]}, "structure_after_relaxing": {"cell_angstrom": [[7.7085, -3.1889, -0.1306], [7.7085, 3.1889, -0.1306], [-0.3183, -0.0, 6.3782]], "symbols": ["Ni", "Ni", "Ga", "Sn", "Ni", "Ni", "Sn", "Ga", "Ni", "Ni", "Ga", "Sn", "Ni", "Ni", "Sn", "Sn", "Ni", "Ni", "Sn", "Ga"], "fractional_positions": [[0.87441, 0.41841, 0.79059], [-0.0, 0.5, 0.5], [0.70538, 0.50281, 0.44265], [0.10214, 0.28755, 0.1467], [0.33404, 0.7604, 0.59592], [0.41841, 0.87441, 0.29059], [0.07832, 0.92168, 0.25], [0.50281, 0.70538, 0.94265], [0.66596, 0.2396, 0.40408], [0.7604, 0.33404, 0.09592], [0.49719, 0.29462, 0.05735], [0.92168, 0.07832, 0.75], [0.5, -0.0, -0.0], [0.58159, 0.12559, 0.70941], [0.28755, 0.10214, 0.6467], [0.71245, 0.89786, 0.3533], [0.12559, 0.58159, 0.20941], [0.2396, 0.66596, 0.90408], [0.89786, 0.71245, 0.8533], [0.29462, 0.49719, 0.55735]]}, "additives_sites": "One ordered arrangement, the lowest that the learned potential PET-MAD found on relaxing candidates. It also gave the starting volume.", "unused_percentage": "Where the design's additive is \"none\", nothing is added, and the percentage beside it has no effect.", "run_times": ["search of arrangements with the learned potential PET-MAD (20 atoms): 82 s on 16 vCPUs (AMD EPYC).", "r²SCAN relaxation of the cell, 2 runs (20 atoms): 655 to 876 s each on 16 vCPUs (Intel Xeon).", "r²SCAN bands in the DFT code (20 atoms): 85 s on 16 vCPUs (Intel Xeon)."]}